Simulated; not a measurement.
{"material": "amorphous Si₅₀H₂₇N₁₃B₁₀ at 1.971 g/cm³", "nominal_atomic_percent": {"B": 10.0, "H": 27.0, "N": 13.0, "Si": 50.0}, "how_its_cells_were_made": "Learned potentials (NEPs) cooled 6 melts of about 123 atoms (starting temperature 2700 to 3400 K) at 6.3 to 25 K/ps, at the stated density. Of several coolings of each, the amorphous one of lowest energy was annealed by the learned potential PET-MAD. The amorphous ones were 6 from NEP89. VASP, in r²SCAN+rVV10 without spin, then relaxed each glass's atoms at 0 K. Springs hindered gas molecules from forming while it was hot. The density is an input. So fast a quench leaves far more dangling bonds than a real film has, and the composition may really crystallise or unmix.", "cell": "Number 1 of 6. One cell's values scatter about the glass's.", "atoms_in_the_cell": {"B": 12, "H": 34, "N": 16, "Si": 62}, "structure": {"method": "A learned potential's quench, last relaxed in r²SCAN+rVV10 by our DFT code.", "cubic_cell_side_angstrom": 12.151, "positions_angstrom": {"B": [[9.14, 6.54, 9.46], [3.18, 8.23, 10.01], [5.63, 10.09, 5.76], [1.15, 5.53, 7.77], [7.97, 5.63, 1.03], [6.2, 3.56, 10.1], [7.41, 7.28, 1.59], [0.85, 6.24, 3.61], [2.53, 1.88, 10.18], [12.09, 0.1, 1.73], [12.12, 5.01, 9.95], [10.49, 6.61, 3.43]], "H": [[5.22, 3.52, 9.38], [11.02, 9.4, 2.7], [6.49, 9.78, 4.99], [3.93, 5.78, 3.79], [9.15, 9.96, 3.3], [1.69, 6.38, 7.11], [10.59, 5.49, 7.37], [7.95, 5.78, 3.89], [4.3, 7.48, 5.88], [9.13, 4.95, 10.81], [7.33, 5.39, 0.04], [3.48, 7.49, 1.72], [1.78, 7.47, 5.26], [10.5, 8.2, 5.7], [11.06, 2.63, 0.64], [9.89, 7.31, 4.2], [2.64, 3.06, 10.39], [11.46, 4.91, 1.67], [1.59, 2.82, 5.09], [1.54, 4.77, 0.62], [8.78, 6.84, 8.36], [6.04, 6.66, 9.01], [8.29, 7.92, 2.23], [2.88, 4.85, 5.42], [6.61, 7.37, 5.04], [0.86, 2.79, 2.6], [2.0, 6.43, 3.33], [6.06, 4.31, 11.03], [5.28, 11.28, 5.72], [4.4, 6.1, 12.13], [11.43, 12.02, 0.73], [4.3, 7.96, 9.67], [1.52, 10.34, 11.12], [8.71, 7.94, 6.07]], "N": [[0.18, 8.14, 10.79], [9.85, 7.54, 10.21], [1.12, 4.22, 7.21], [12.11, 3.59, 9.66], [8.86, 5.22, 9.88], [2.15, 8.45, 8.96], [11.96, 7.06, 3.09], [10.65, 7.61, 0.79], [0.9, 9.16, 1.19], [1.18, 1.2, 10.4], [0.55, 5.97, 9.01], [11.99, 2.83, 0.25], [11.6, 5.49, 11.25], [0.47, 5.09, 4.44], [11.47, 8.43, 8.16], [2.84, 8.1, 11.41]], "Si": [[10.86, 4.88, 4.3], [4.46, 10.91, 4.11], [9.77, 0.89, 10.31], [11.59, 0.79, 5.45], [3.23, 1.64, 1.11], [2.4, 11.75, 7.53], [1.43, 8.86, 5.64], [4.41, 10.71, 10.58], [10.61, 11.23, 6.75], [9.51, 6.72, 1.71], [11.75, 8.34, 1.98], [6.3, 7.85, 8.15], [9.85, 2.92, 3.41], [7.3, 12.08, 1.81], [1.37, 8.98, 11.69], [7.84, 0.12, 11.66], [11.92, 2.19, 10.69], [3.65, 1.4, 8.33], [4.1, 1.01, 11.2], [11.07, 7.17, 11.36], [8.9, 2.1, 8.43], [7.72, 9.49, 8.96], [0.08, 4.63, 0.45], [9.93, 4.6, 6.36], [4.47, 2.58, 2.82], [5.47, 0.12, 9.06], [4.98, 4.75, 3.65], [10.74, 0.62, 3.22], [6.31, 1.64, 10.68], [7.37, 1.25, 6.79], [5.47, 10.6, 1.97], [5.07, 2.01, 6.49], [2.65, 9.41, 7.57], [0.29, 2.92, 8.05], [6.7, 2.04, 2.48], [1.34, 10.75, 1.87], [6.72, 10.93, 7.35], [3.95, 1.09, 4.59], [8.2, 3.78, 1.92], [6.16, 8.64, 0.68], [10.86, 11.34, 9.14], [6.12, 3.89, 5.54], [0.92, 1.8, 1.47], [6.77, 10.21, 11.04], [3.54, 11.43, 0.89], [8.82, 11.4, 3.47], [1.79, 0.29, 5.36], [2.12, 10.47, 4.11], [7.44, 7.21, 6.26], [1.54, 4.24, 5.5], [10.15, 8.99, 9.2], [7.79, 4.12, 9.02], [11.43, 9.01, 6.5], [7.76, 2.46, 4.55], [0.72, 0.47, 8.85], [0.58, 7.74, 9.15], [8.48, 11.53, 5.83], [7.69, 4.99, 6.83], [4.07, 7.5, 0.35], [6.9, 5.76, 2.84], [10.57, 2.45, 6.84], [4.65, 8.65, 6.75]]}}, "density": {"method": "It's an input.", "g_per_cm3": 1.97}, "pressure": {"method": "The static pressure at that density, in r²SCAN+rVV10 by our DFT code.", "known_error": "It was within 1.5 GPa of VASP's in 19 films. It depends on the quench, and isn't a prediction of a deposited film's stress.", "gpa": -0.6}, "thermal_conductivity": {"method": "Calculated by the harmonic theory of Allen and Feldman, in r²SCAN+rVV10 without spin, by our plane-wave PAW DFT code. That relaxed the cell's atoms again at its volume, to 0.003 eV/Å, and found its force constants by perturbation theory, at 500 eV and the k-point (¼, ¼, ¼). They were interpolated to 4×4×4 wavevectors. The long-ranged forces of the Born charges are left out in this cell, where the filled and empty levels at that k-point, which may be a defect's, lie within 0.5 eV, and the levels there are smeared by 0.05 eV. A mode's diffusivity sums its couplings to the others by the heat flux, and we gave that sum's delta function a Gaussian's standard deviation of 1.2 meV, which is four spacings of the lower half of the modes. The modes have Bose–Einstein statistics, and the structure is frozen at every temperature. Anharmonicity, the long free paths of sound waves, any electrons' heat and a film's interfaces are left out.", "known_error": "It failed its check, and can read far too low. For 17 films of silicon nitride, silicon and carbon at room temperature, it gave a median 0.7 of the measured value, and 0.4 to 1.0 for eight in ten. It told them apart no better than one constant does. Hydrogenated silicon came out at a third of the measured value, and a bulk diamond-like carbon at under a tenth. Three carbon films read 0.8 to 1.5 at room temperature, and 0.4 to 0.9 at 100 K.", "at_300_k_w_per_m_k": 0.534, "along_x_y_and_z_at_300_k_w_per_m_k": [0.573, 0.508, 0.521], "by_temperature_w_per_m_k": {"100 K": 0.315, "150 K": 0.414, "200 K": 0.473, "250 K": 0.51, "300 K": 0.534, "400 K": 0.562, "500 K": 0.577, "600 K": 0.586}}, "run_times": ["r²SCAN+rVV10 relaxation, perturbation theory and Allen–Feldman sums in our DFT code (124 atoms): 1,869 s on 16 vCPUs (AMD EPYC)."]}